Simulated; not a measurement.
{"formula": "Ti6Zn2CN", "space_group": "Fm-3m", "property": "phonon-limited electrical resistivity", "method": {"name": "An attempt at harmonic phonons and their coupling to each spin's electrons by linear response in PBEsol, without spin–orbit coupling", "program": "dft", "known_error": "It leaves out magnons and disorder of the spins, and in our tests it gave 0.24 to 0.79 times the measured resistivities of seven magnets that are ordered at 300 K, and Fe's current a polarisation of 21%, against 77% measured in a film (arXiv:2412.20531)."}, "notes": ["It's in PBEsol since we don't run r²SCAN's linear response on magnets."], "caution": "The crystal's structure or ground state is in some doubt; see the notes after the results.", "structure": {"cell": {"a": 8.234}, "sites": [["Ti", "24e", 0.2506, 0, 0], ["Zn", "8c", 0.25, 0.25, 0.25], ["C", "4a", 0, 0, 0], ["N", "4b", 0.5, 0.5, 0.5]], "relaxed_in": "r²SCAN", "starting_structure": "a calculated one from the Alexandria database"}, "values": {"resistivity_300K_microohm_cm": null}, "ground_state": {"method": "r²SCAN", "program": "dft", "energy_above_hull_meV_per_atom": 11, "magnetic_order": "ferromagnetic", "kind_of_order_is_decided_in_this_method": false}, "notes_on_the_results": {"notes": ["No value is given. PBEsol loses its moments, so the response would be of another state than the ground state's. Either state may be the real one.", "The remaining notes are on the crystal's structure and ground state.", "The magnetic order is undecided, since the lowest states are too close to rank with confidence. DFT often gives a metal weak moments that the real one lacks, so this one's may not be real."]}, "run_times": {"this_property": ["PBEsol single point, 3 runs (10 atoms): from 6 s (4×4×4 k-mesh, spin-polarised) to 22 s (9×9×9 k-mesh, spin-polarised) on 4 vCPUs (Intel Xeon), summing to 40 s.", "PBEsol relaxation (10 atoms, 7×7×7 k-mesh, 5 steps): 9 s on 4 vCPUs (Intel Xeon).", "Together these used 3.3 vCPU-minutes."]}}